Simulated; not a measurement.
{"formula": "MnNi3", "space_group": "I4/mmm", "property": "magnetic moments under pressure", "method": {"name": "r²SCAN, from cells of slightly less and more volume with the shape and atoms relaxed, at 0 K", "program": "dft", "known_error": "In our tests of r²SCAN on three strongly magnetic metals, the net moment's fall with pressure was within 12% of the measured one in two of them, but three times too small in YFe₂, and in 29 crystals whose d ln m/d ln V was 1 or more, another meta-GGA found no magnetic order in half, and typically differed by a factor of two in the rest."}, "notes": ["The remaining notes are on the crystal's structure and ground state.", "r²SCAN can give a metal moments that are too large, or that the real one lacks, and can choose the wrong order."], "structure": {"cell": {"a": 3.561, "c": 14.135}, "sites": [["Mn", "4e", 0, 0, 0.1247], ["Ni", "4c", 0, 0.5, 0], ["Ni", "4d", 0, 0.5, 0.25], ["Ni", "4e", 0, 0, 0.3745]], "relaxed_in": "r²SCAN", "starting_structure": "a guess, made by putting other elements into another crystal's structure, and relaxing or resizing it with learned potentials"}, "values": {"log_moment_slope_with_log_volume": 0.47, "hydrostatic_bulk_modulus_GPa": 188}, "ground_state": {"method": "r²SCAN", "program": "dft", "energy_above_hull_meV_per_atom": 29, "magnetic_order": "ferromagnetic"}, "notes_on_the_results": {"notes": ["With 2% less and more volume (steps of 0.02 in ln V), and the shape and atoms relaxed, in the same magnetic order, the pressure changes by +3.95 and −3.58 GPa, which is a bulk modulus of 188 GPa. Each 1% of volume changes a by 0.34% and c by 0.31%.", "The integral of the spin density's size, which is 1.62 μB per atom, changes by −0.95% when squeezed and by +0.94% when stretched, so d ln m/d ln V is 0.47. The net moment changes by −0.043 and +0.044 μB per formula unit.", "The remaining notes are on the crystal's structure and ground state.", "The crystal lies 29 meV per atom above another structure of this formula, a measured one (COD 1523338) in space group Pm-3m."]}, "run_times": {"this_property": ["r²SCAN relaxation in a fixed cell, 7 runs (8 atoms, 1,125 k-points, spin-polarised): from 11 s (1 step) to 23 s (4 steps) on 16 vCPUs (AMD EPYC), summing to 2.0 min."]}}